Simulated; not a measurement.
{"material": "amorphous Be₀.₆Hf₀.₄O₁.₄ on 4H-SiC", "family": "amorphous insulators on GaN and silicon carbide", "design": {"channel": "4H-SiC", "host": "Be", "guest": "Hf", "share": 0.4, "nitrogen": 0}, "what": "one cell of amorphous Be₀.₆Hf₀.₄O₁.₄", "formula": "Be30Hf20O70", "method": "Quenched from the melt with the learned potential PET-MAD, which also gave the vibrations, and relaxed with its cell in r²SCAN (our DFT code). The gap with vibrations is from one snapshot, so its difference from the gap at rest is noisy. A gap is at Γ. It passes over one filled level for every 20 anions, and up to as many empty ones that are spread over fewer than ten atoms. The optical permittivity is from r²SCAN in VASP.", "check_against_measurements": {"summary": "Barriers for holes were compared with 18 photoemission values from three groups, mostly of simple oxides on GaN. A change of insulator within one group's values was 0.63 eV off, against 1.03 eV for predicting no change, but among the metal oxides alone it was hardly better than predicting no change. Barriers for electrons failed the same check (1.6 eV off, no better than no change), and oxynitrides, the interface's own dipole and the other properties are unchecked.", "properties": {"barrier for holes": {"bar": "missed, with an error in a change of 0.63 eV, where 0.5 was allowed and predicting no change gives 1.03", "least_change_taken_as_resolved": "0.65 eV"}}, "failed": {"barrier for electrons": "an error in a change of 1.63 eV, against a bar of 0.50 and 1.60 for predicting no change"}}, "known_limit": "Against 12 measured cases on GaN and SiC, ten of this method's conduction edges were within about 0.8 eV, as often high as low. MgO's was about 3 eV too low, and that of an oxide of Al and Ti 1.5 eV too high. So a change in the barrier for electrons between insulators was no better than predicting none.", "caveats": ["By our own rule, a cell is partly crystallised if its cations' strongest Bragg peak is over half a perfect crystal's. Glassy ones have 0.15 to 0.4 of it, and some lie between.", "The hybrid's gaps of these glasses can miss those of real films by about 2 eV either way. Silica's is 9.9 eV against a measured 8.9 (Afanas'ev and Stesmans, 2000), and MgO's barriers on GaN are 2.3 eV for holes and 0.1 for electrons, against a measured 1.2 and 2.8 (Supardan and colleagues, 2019)."], "quench_ps": 14.7, "partly_crystallised": false, "density_g_cm3": 6.191, "optical_permittivity_zz": 3.419, "gap_ev": {"r2scan": 4.612, "hse06": 5.713, "dielectric_dependent_pbe0": 6.871, "dielectric_dependent_pbe0_with_vibrations": 6.53}, "cations": {"Be": {"anions_around": 3.333, "median_bond_angstrom": 1.569}, "Hf": {"anions_around": 6.45, "median_bond_angstrom": 2.116}}, "largest_force_left_ev_angstrom": 0.055, "structure_from_learned_potential": {"lattice_angstrom": [[11.034, 0.0, 0.0], [0.0, 11.034, 0.0], [0.0, 0.0, 11.034]], "sites_fractional": [["Be", 0.714, 0.1481, 0.8073], ["O", 0.4086, 0.7985, 0.5296], ["Be", 0.7613, 0.6144, 0.1519], ["O", 0.3114, 0.9708, 0.8441], ["O", 0.2446, 0.8059, 0.7086], ["O", 0.1716, 0.6225, 0.1352], ["O", 0.7907, 0.1993, 0.0533], ["Be", 0.5536, 0.9697, 0.886], ["O", 0.2583, 0.3051, 0.7667], ["Be", 0.1687, 0.7318, 0.0491], ["O", 0.0937, 0.2692, 0.2052], ["Hf", 0.1768, 0.159, 0.0824], ["O", 0.7515, 0.4015, 0.9358], ["O", 0.463, 0.6594, 0.7054], ["Hf", 0.1909, 0.2722, 0.3645], ["O", 0.7783, 0.3126, 0.5307], ["O", 0.6436, 0.2302, 0.7281], ["O", 0.2321, 0.3739, 0.0487], ["O", 0.3319, 0.47, 0.5723], ["O", 0.2428, 0.833, 0.2804], ["O", 0.6084, 0.1398, 0.4282], ["O", 0.4721, 0.4609, 0.3796], ["O", 0.2742, 0.7579, 0.9609], ["O", 0.8591, 0.1525, 0.8057], ["O", 0.4207, 0.1325, 0.6897], ["Be", 0.6737, 0.341, 0.647], ["Hf", 0.9065, 0.2169, 0.2166], ["O", 0.0929, 0.8365, 0.1022], ["Be", 0.2057, 0.8974, 0.1627], ["Be", 0.7769, 0.9628, 0.2257], ["Hf", 0.6016, 0.7766, 0.6553], ["Hf", 0.1025, 0.4534, 0.1529], ["Hf", 0.9089, 0.9778, 0.7442], ["O", 0.6626, 0.0571, 0.8976], ["Hf", 0.3985, 0.9612, 0.6416], ["O", 0.8627, 0.0657, 0.5759], ["Be", 0.4211, 0.3805, 0.5081], ["Be", 0.7696, 0.8086, 0.8245], ["O", 0.5417, 0.3311, 0.5691], ["O", 0.583, 0.9372, 0.5512], ["O", 0.3151, 0.6424, 0.3902], ["Be", 0.2745, 0.8354, 0.8437], ["Be", 0.5716, 0.5601, 0.392], ["O", 0.8191, 0.6561, 0.0303], ["Hf", 0.1397, 0.6791, 0.3216], ["O", 0.8036, 0.6614, 0.2876], ["O", 0.3481, 0.0192, 0.454], ["O", 0.7579, 0.8836, 0.7084], ["Be", 0.3533, 0.0083, 0.9789], ["O", 0.3191, 0.1599, 0.9516], ["Be", 0.5329, 0.6186, 0.0945], ["O", 0.8274, 0.0792, 0.308], ["O", 0.6856, 0.698, 0.8116], ["O", 0.0834, 0.2036, 0.9208], ["Be", 0.7059, 0.7328, 0.3885], ["Be", 0.0323, 0.7881, 0.5122], ["Be", 0.2225, 0.0599, 0.5028], ["Hf", 0.3032, 0.6563, 0.5968], ["Be", 0.9952, 0.9328, 0.1217], ["Be", 0.3942, 0.7204, 0.024], ["O", 0.5421, 0.2608, 0.2389], ["O", 0.2855, 0.1707, 0.2422], ["Be", 0.8746, 0.7947, 0.2902], ["Be", 0.8396, 0.6539, 0.5883], ["Be", 0.5215, 0.221, 0.6619], ["O", 0.8971, 0.5483, 0.5074], ["O", 0.994, 0.7886, 0.374], ["O", 0.8746, 0.8662, 0.1582], ["O", 0.9564, 0.4474, 0.8242], ["O", 0.3566, 0.2651, 0.4408], ["O", 0.2583, 0.9957, 0.0861], ["O", 0.1949, 0.5522, 0.7239], ["O", 0.9726, 0.2981, 0.3732], ["O", 0.4829, 0.6291, 0.9632], ["O", 0.2213, 0.4483, 0.3102], ["O", 0.2162, 0.0215, 0.6345], ["O", 0.0148, 0.0703, 0.1309], ["O", 0.5189, 0.896, 0.7705], ["Hf", 0.6606, 0.3515, 0.0936], ["Be", 0.341, 0.5076, 0.3576], ["O", 0.5694, 0.6962, 0.3682], ["Hf", 0.3598, 0.3417, 0.9288], ["Hf", 0.9187, 0.2931, 0.919], ["Hf", 0.2161, 0.129, 0.794], ["O", 0.4464, 0.7162, 0.1592], ["O", 0.0795, 0.9924, 0.801], ["Hf", 0.7921, 0.55, 0.8373], ["Hf", 0.7252, 0.0089, 0.4683], ["O", 0.4828, 0.9596, 0.2558], ["O", 0.8657, 0.863, 0.908], ["O", 0.4027, 0.4672, 0.8094], ["O", 0.0147, 0.8727, 0.6189], ["O", 0.0414, 0.3444, 0.618], ["O", 0.6857, 0.4955, 0.432], ["O", 0.6801, 0.9962, 0.129], ["O", 0.0074, 0.5499, 0.2858], ["O", 0.1215, 0.6725, 0.5195], ["Be", 0.4604, 0.5903, 0.8293], ["Be", 0.7771, 0.4641, 0.5357], ["O", 0.9525, 0.3768, 0.0791], ["O", 0.4815, 0.9548, 0.0059], ["Hf", 0.9461, 0.2275, 0.5291], ["O", 0.1156, 0.1401, 0.4667], ["Be", 0.8941, 0.573, 0.3621], ["O", 0.5173, 0.3164, 0.0017], ["Be", 0.1358, 0.9077, 0.6883], ["Be", 0.8556, 0.7913, 0.0297], ["Hf", 0.4408, 0.1277, 0.331], ["Be", 0.5459, 0.9629, 0.1279], ["O", 0.6401, 0.5353, 0.1391], ["O", 0.7507, 0.8706, 0.3468], ["O", 0.735, 0.7219, 0.5325], ["O", 0.7635, 0.3323, 0.2543], ["O", 0.9048, 0.6456, 0.7131], ["Be", 0.7158, 0.0789, 0.0243], ["Hf", 0.0331, 0.5173, 0.6654], ["O", 0.7307, 0.4721, 0.6808], ["Hf", 0.6336, 0.3237, 0.3876], ["Be", 0.2957, 0.4371, 0.7121], ["Hf", 0.4211, 0.8012, 0.334]]}, "structure_after_r2scan": {"lattice_angstrom": [[11.124, 0.009, 0.267], [0.009, 11.244, -0.029], [0.267, -0.029, 10.643]], "sites_fractional": [["Be", 0.7278, 0.1625, 0.7926], ["O", 0.3939, 0.8095, 0.538], ["Be", 0.7631, 0.6096, 0.1493], ["O", 0.3046, 0.9702, 0.8508], ["O", 0.2178, 0.7951, 0.729], ["O", 0.1683, 0.6175, 0.1303], ["O", 0.7919, 0.1908, 0.0378], ["Be", 0.5656, 0.9847, 0.873], ["O", 0.2468, 0.2984, 0.759], ["Be", 0.1763, 0.7304, 0.0504], ["O", 0.084, 0.2789, 0.2454], ["Hf", 0.1803, 0.1663, 0.1068], ["O", 0.7636, 0.4034, 0.9399], ["O", 0.4569, 0.6589, 0.7071], ["Hf", 0.1944, 0.2953, 0.4044], ["O", 0.7766, 0.3278, 0.5488], ["O", 0.6408, 0.2475, 0.744], ["O", 0.2348, 0.3625, 0.0584], ["O", 0.3211, 0.4718, 0.5577], ["O", 0.2505, 0.8217, 0.2772], ["O", 0.6026, 0.1481, 0.4368], ["O", 0.476, 0.4617, 0.3823], ["O", 0.2905, 0.7574, 0.9675], ["O", 0.8728, 0.1756, 0.7699], ["O", 0.4323, 0.1378, 0.695], ["Be", 0.6676, 0.3579, 0.6597], ["Hf", 0.9004, 0.2058, 0.2134], ["O", 0.1078, 0.8428, 0.0948], ["Be", 0.2159, 0.8966, 0.1635], ["Be", 0.7738, 0.9436, 0.2065], ["Hf", 0.5991, 0.7765, 0.6553], ["Hf", 0.1016, 0.4463, 0.1615], ["Hf", 0.8996, 0.974, 0.736], ["O", 0.6916, 0.0517, 0.8685], ["Hf", 0.4099, 0.9751, 0.6369], ["O", 0.8482, 0.0606, 0.5698], ["Be", 0.4261, 0.383, 0.5127], ["Be", 0.7697, 0.8026, 0.8184], ["O", 0.5414, 0.3423, 0.58], ["O", 0.5822, 0.9299, 0.5355], ["O", 0.3203, 0.6482, 0.402], ["Be", 0.273, 0.8369, 0.8519], ["Be", 0.573, 0.5599, 0.3902], ["O", 0.8239, 0.6536, 0.0231], ["Hf", 0.1505, 0.6659, 0.3227], ["O", 0.8061, 0.6586, 0.2824], ["O", 0.3468, 0.027, 0.4511], ["O", 0.7564, 0.8741, 0.6993], ["Be", 0.3543, 0.0197, 0.9808], ["O", 0.3127, 0.1614, 0.9532], ["Be", 0.5372, 0.61, 0.0944], ["O", 0.7978, 0.0653, 0.2749], ["O", 0.6811, 0.6987, 0.8169], ["O", 0.0797, 0.2005, 0.9325], ["Be", 0.7052, 0.7319, 0.3868], ["Be", 0.031, 0.7866, 0.5093], ["Be", 0.2202, 0.0621, 0.5102], ["Hf", 0.2972, 0.666, 0.6104], ["Be", 0.0067, 0.9319, 0.1222], ["Be", 0.4011, 0.7061, 0.0257], ["O", 0.5463, 0.2633, 0.2375], ["O", 0.2845, 0.1906, 0.2573], ["Be", 0.8802, 0.7894, 0.2864], ["Be", 0.8347, 0.6546, 0.592], ["Be", 0.5272, 0.2302, 0.6685], ["O", 0.8894, 0.551, 0.5082], ["O", 0.998, 0.7785, 0.3685], ["O", 0.8871, 0.8594, 0.1497], ["O", 0.9516, 0.4319, 0.7926], ["O", 0.3644, 0.2677, 0.4539], ["O", 0.2674, 0.0074, 0.1054], ["O", 0.187, 0.5454, 0.727], ["O", 0.9134, 0.2173, 0.3918], ["O", 0.4792, 0.6047, 0.9644], ["O", 0.2214, 0.4643, 0.3246], ["O", 0.2235, 0.0089, 0.6404], ["O", 0.0234, 0.0682, 0.1449], ["O", 0.5195, 0.9018, 0.7695], ["Hf", 0.658, 0.3482, 0.0899], ["Be", 0.3394, 0.5096, 0.3966], ["O", 0.5679, 0.6959, 0.3757], ["Hf", 0.3595, 0.335, 0.9242], ["Hf", 0.9243, 0.2954, 0.914], ["Hf", 0.2057, 0.125, 0.8012], ["O", 0.4606, 0.7176, 0.1567], ["O", 0.0645, 0.001, 0.8007], ["Hf", 0.7915, 0.5554, 0.8407], ["Hf", 0.723, 0.0154, 0.4497], ["O", 0.4918, 0.9636, 0.254], ["O", 0.8665, 0.8573, 0.8978], ["O", 0.3915, 0.4602, 0.7976], ["O", 0.015, 0.8769, 0.6149], ["O", 0.0592, 0.3707, 0.5451], ["O", 0.6868, 0.4963, 0.4281], ["O", 0.6886, 0.9676, 0.098], ["O", 0.0074, 0.5429, 0.2934], ["O", 0.1148, 0.6699, 0.5267], ["Be", 0.455, 0.5767, 0.8249], ["Be", 0.7696, 0.4728, 0.5395], ["O", 0.9626, 0.3687, 0.0798], ["O", 0.4892, 0.9934, 0.9974], ["Hf", 0.9341, 0.2306, 0.5617], ["O", 0.1194, 0.1533, 0.4979], ["Be", 0.8892, 0.5738, 0.3613], ["O", 0.5159, 0.3228, 0.9946], ["Be", 0.1303, 0.9065, 0.6963], ["Be", 0.862, 0.7878, 0.022], ["Hf", 0.4389, 0.134, 0.3271], ["Be", 0.5517, 0.9652, 0.1174], ["O", 0.6433, 0.5318, 0.1383], ["O", 0.7535, 0.8621, 0.3412], ["O", 0.7331, 0.7164, 0.5319], ["O", 0.7647, 0.332, 0.2474], ["O", 0.9047, 0.6476, 0.7157], ["Be", 0.7289, 0.0672, 0.0066], ["Hf", 0.035, 0.5237, 0.6455], ["O", 0.7137, 0.4894, 0.688], ["Hf", 0.6353, 0.3263, 0.3906], ["Be", 0.2814, 0.4326, 0.7077], ["Hf", 0.4259, 0.8049, 0.3372]]}, "run_times": ["r²SCAN and HSE06 on the channel's crystal in our DFT code (8 atoms): 8 s on 16 vCPUs (Intel Xeon).", "melt, quench and vibrations of the glass with PET-MAD, 6 runs (120 atoms): 1,316 to 4,186 s each on 4 vCPUs (AMD EPYC, Intel Xeon).", "r²SCAN relaxation of the glass in our DFT code, 6 runs (120 atoms): 196 to 1,055 s each on 16 vCPUs (AMD EPYC, Intel Xeon).", "levels of the glass in our DFT code, once with HSE06 and twice with dielectric-dependent PBE0, 6 runs (120 atoms): 458 to 954 s each on 16 vCPUs (AMD EPYC, Intel Xeon).", "melt and quench of the insulator on the channel with PET-MAD, 10 runs (288 atoms): 1,137 to 2,599 s each on 16 vCPUs (AMD EPYC).", "r²SCAN relaxation of the stack in our DFT code, 10 runs (384 atoms): 212 to 496 s each on 16 vCPUs (Intel Xeon)."]}